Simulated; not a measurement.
{"formula": "Nd2Co7B3", "space_group": "P6/mmm", "property": "magnetic moments under pressure", "method": {"name": "r²SCAN, from cells of slightly less and more volume with the shape and atoms relaxed, at 0 K", "program": "our DFT code", "known_error": "In our tests of r²SCAN on three strongly magnetic metals, the net moment's fall with pressure was within 12% of the measured one in two of them, but three times too small in YFe₂, and in 29 crystals whose d ln m/d ln V was 1 or more, another meta-GGA found no magnetic order in half, and typically differed by a factor of two in the rest; none of those tests used our PAW files with 4f in the core."}, "notes": ["The remaining notes are on the crystal's structure and ground state.", "Nd is calculated as trivalent, with its 4f electrons held in the core, so their moment and levels are left out. Its PAW file is pslibrary's, regenerated with an added f projector that was set by agreement with VASP.", "r²SCAN puts the magnetic metals Cr, Fe and Co too low in energy beside many of their compounds, so one that has been made can seem unstable, most of all where that element is among its competing phases.", "r²SCAN can give a metal moments that are too large, or that the real one lacks, and can choose the wrong order."], "caution": "Some of these results are doubtful; see the notes after them.", "structure": {"cell": {"a": 5.128, "c": 12.599}, "sites": [["Nd", "1a", 0, 0, 0], ["Nd", "1b", 0, 0, 0.5], ["Nd", "2e", 0, 0, 0.2632], ["Co", "2c", "1/3", "2/3", 0], ["Co", "6i", 0.5, 0, 0.1545], ["Co", "6i", 0.5, 0, 0.3854], ["B", "2d", "1/3", "2/3", 0.5], ["B", "4h", "1/3", "2/3", 0.2709]], "relaxed_in": "r²SCAN", "starting_structure": "a measured one from the Crystallography Open Database"}, "values": {"log_moment_slope_with_log_volume": 1.5, "hydrostatic_bulk_modulus_GPa": 176}, "ground_state": {"method": "r²SCAN", "program": "our DFT code", "energy_above_hull_meV_per_atom": 77, "magnetic_order_without_4f_moments": "ferromagnetic"}, "notes_on_the_results": {"notes": ["Those differ slightly, which adds to the error of any difference between the runs, and can by itself fail a check.", "With 2% less and more volume (steps of 0.02 in ln V), and the shape and atoms relaxed, in the same magnetic order, the pressure changes by +3.67 and −3.37 GPa, which is a bulk modulus of 176 GPa. Each 1% of volume changes a by 0.31% and c by 0.38%.", "The integral of the spin density's size, which is 0.65 μB per atom, changes by −3.21% when squeezed and by +2.79% when stretched, so d ln m/d ln V is 1.50. The net moment changes by −0.140 and +0.114 μB per formula unit."]}, "run_times": {"this_property": ["Our DFT code, r²SCAN relaxation in a fixed cell, 4 runs (24 atoms, 400 k-points, spin-polarised): from 42 s to 53 s (both of those: 3 steps) on 16 vCPUs, summing to 3.2 min.", "Our DFT code, r²SCAN relaxation in a fixed cell, 3 runs (24 atoms, 400 k-points, spin-polarised): from 79 s (1 step) to 4.2 min (6 steps) on 16 vCPUs, summing to 8.0 min.", "Together these used 3.0 vCPU-hours."]}}